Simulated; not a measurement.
{"formula": "CuZnO(AsO4)", "space_group": "Pnnm", "property": "spin–orbit splittings at the band edges", "method": {"name": "r²SCAN with spin–orbit coupling", "program": "dft", "known_error": "In our tests on 11 semiconductors with no atom heavier than tellurium, r²SCAN's split-off energies were typically 5% under the measured ones (in Carrier and Wei, arXiv:cond-mat/0403409), while its gaps are usually too narrow, and its spin splittings have had only one test against measurement (Sakano et al., arXiv:1205.3005)."}, "notes": ["The bands, and so the gap, were made self-consistent with spin–orbit coupling, with no atom moved.", "The crystal has an inversion, which with time reversal keeps every level twofold, so no band's spins are split.", "The remaining notes are on the crystal's structure and ground state.", "The gap of an oxide of Zn, Cd, In or tetravalent Sn in r²SCAN is often half the real one."], "structure": {"cell": {"a": 8.566, "b": 8.685, "c": 5.723}, "sites": [["Cu", "4e", 0, 0, 0.2451], ["Zn", "4g", 0.3514, 0.1109, 0], ["As", "4g", 0.272, 0.7466, 0], ["O", "4g", 0.1155, 0.0671, 0], ["O", "4g", 0.3755, 0.5723, 0], ["O", "4g", 0.4049, 0.8898, 0], ["O", "8h", 0.1617, 0.7518, 0.239]], "relaxed_in": "r²SCAN", "starting_structure": "a calculated one from the Alexandria database"}, "values": {"r²SCAN_gap_without_the_coupling_eV": 0.76, "r²SCAN_gap_with_the_coupling_eV": 0.76, "valence_top_at": "Γ", "conduction_bottom_at": "Γ", "valence_spin_splitting_meV": 0, "valence_spin_splitting_coefficient_α_eV_Å": 0, "conduction_spin_splitting_meV": 0, "conduction_spin_splitting_coefficient_α_eV_Å": 0}, "ground_state": {"method": "r²SCAN", "program": "dft", "energy_above_hull_meV_per_atom": 51, "magnetic_order": "none"}, "notes_on_the_results": {"notes": ["Without the coupling, neither edge is a threefold level that lies clear of the other bands, so no split-off energy is given."]}, "run_times": {"this_property": ["r²SCAN+SOC single point with band energies (32 atoms, 54 k-points, with a search for the band edges over many further k-points): 36 s on 16 vCPUs (AMD EPYC)."]}}